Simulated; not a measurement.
{"material": "Ibam Ti₆Ge₅(010) on P2₁3 CoSi(110)", "family": "joints between two conductors", "design": {"substrate": "CoSi", "film": "Ti6Ge5", "fit": 1}, "method": "One abrupt interface between two stoichiometric slabs in vacuum, at 0 K, with the film strained to the substrate. Indices are on the axes of each space group's standard setting. Each crystal was relaxed beforehand in r²SCAN+rVV10 in VASP. The learned potential PET-MAD ranked its faces and endings, and with D3 chose the arrangement, and but for magnetic metals and some other magnets set the film's thinning and inner displacements and each slab's far face, which DFT holds as they are. r²SCAN+rVV10 in our DFT code (PAW, 480 eV, dipole correction) relaxed up to 6 Å on each side of the interface, and the same atoms of each slab alone, for up to three pairs of endings. The values are those of the pair with the highest work of separation less the cost of its two cuts, which is the potential's less what the bare slabs gain in DFT.", "check_against_measurements": {"summary": "The works were compared with published values for 30 pairs. The 6 pairs of solid elements, whose values rest on estimated surface energies, were 0.27 J/m² off (root mean square), but the 24 of a metal on a carbide, nitride or boride, mostly measured as liquid drops and then raised by 28% (the median by which the solid metals' calculated surface energies exceed their liquids' measured surface tensions), were 1.3 J/m² too high on average, and their differences hardly beat predicting none (1.15 against 1.26 J/m²). The work functions of 41 faces, nearly all of elements, were 0.31 eV off, and 0.11 eV too low on average. Works between other compounds, and the distance, are unchecked. About a fifth of the library was added after this comparison: most of its magnets, ordered alloys and semimetals, every crystal of over 24 atoms, and those with Pr, Nd or a noble gas.", "properties": {"work of separation": {"bar": "missed, with an error in a change of 1.18 J/m², against a bar of 0.45 and 1.44 for predicting no change", "least_change_taken_as_resolved": "1.45 J/m²"}, "contact potential": {"bar": "missed, with an error in a change of 0.41 eV, against a bar of 0.30 and 0.82 for predicting no change", "least_change_taken_as_resolved": "0.45 eV"}}}, "warnings": ["Nothing tests how far the two crystals would react in time, or whether this interface could be grown. Other faces, endings or oxygen contents can give very different values."], "substrate": {"formula": "CoSi", "space_group": "P2_13", "lattice_lengths_A": [4.376, 4.376, 4.376], "face": "(110)", "cells_in_the_ending": 1, "outer_planes_before_relaxing": "Si, CoSi at 0.6 Å, Co₂ at 1.4 Å, CoSi at 2.1 Å", "on_the_relaxed_bare_face": "each element's outermost atom lies at a depth of 0.0 Å for Si and 0.6 Å for Co", "bare_work_function_eV": 5.1}, "film": {"formula": "Ti6Ge5", "space_group": "Ibam", "lattice_lengths_A": [7.916, 16.842, 5.202], "face": "(010)", "cells_in_the_ending": 1, "outer_planes_before_relaxing": "Ti₂Ge₂, Ti₂ at 1.3 Å, Ti₂ at 2.2 Å, Ge₂ at 2.5 Å", "on_the_relaxed_bare_face": "each element's outermost atom lies at a depth of 0.0 Å for Ge and 0.1 Å for Ti", "note": "The lattice lengths are the unstrained crystal's, and the bare levels the strained film's.", "bare_work_function_eV": 3.98}, "fit": "2 cells of Ti₆Ge₅(010) on 3 of CoSi(110), with [100] along [1-11], in 81.2 Å² and 184 atoms; the film is strained by +3.0% and −4.2% in the plane and +0.9% along its normal", "values": {"work_of_separation_J_per_m2": 2.85, "shortest_distance_across_A": 2.24, "contact_potential_eV": -1.12}, "standard_errors": {}, "definitions": {"work_of_separation_J_per_m2": "The energy to part the interface into two relaxed slabs, with the film still strained.", "shortest_distance_across_A": "The shortest distance between an atom of the substrate and one of the film.", "contact_potential_eV": "The film's work function less the substrate's, on the bare faces that join."}, "search": ["the learned potential PET-MAD, with D3's dispersion, relaxed 32 placings of 2 pairs of endings, and has a work of separation of 3.18 J/m² for this one", "CoSi ends, before relaxing and in one cell of its face, in Si, CoSi at 0.6 Å, Co₂ at 1.4 Å, CoSi at 2.1 Å", "Ti₆Ge₅ ends, before relaxing and in one cell of its face, in Ti₂Ge₂, Ti₂ at 1.3 Å, Ti₂ at 2.2 Å, Ge₂ at 2.5 Å"], "other_endings": ["in the same DFT with Ti₆Ge₅ ending in Ge₂, Ti₂Ge₂ at 1.1 Å, Ti₂ at 2.4 Å, which ranks 0.64 J/m² behind: contact potential −0.23 eV and work of separation 2.21 J/m², with a bare work function of 4.87 eV for Ti₆Ge₅ and Ge–Si nearest across (its joined cell's furthest atom, of Ge, moved 0.79 Å)"], "bonding": "shortest distance across 2.24 Å (Ti–Co, the film's atom first); contacts within 1.17 times their covalent radii and 0.7 Å of both atoms' shortest: Ti–Co 11.1 per nm² at 2.24–3.21 Å, Ge–Si 7.4 per nm² at 2.33–2.59 Å, Ge–Co 4.9 per nm² at 2.48–2.59 Å, Ti–Si 18.5 per nm² at 2.58–3.16 Å", "structure": {"cell_A": [[4.376, 6.188, 0.0], [-8.752, 6.188, 0.0], [0.0, 0.0, 43.2]], "symbols": "Si Co Si Co Co Co Si Si Si Co Si Co Co Co Si Si Si Co Si Co Co Co Si Si Si Co Si Co Co Co Si Si Si Co Si Co Co Co Si Si Si Co Si Co Co Co Si Si Si Co Si Co Co Co Si Si Si Co Si Co Co Co Si Si Si Co Si Co Co Co Si Si Si Co Si Co Co Co Si Si Si Co Si Co Co Co Si Si Si Co Si Co Co Co Si Si Ge Ge Ti Ti Ge Ge Ti Ti Ti Ti Ge Ge Ge Ge Ti Ti Ti Ti Ge Ge Ti Ti Ge Ge Ti Ti Ge Ge Ti Ti Ti Ti Ge Ge Ge Ge Ti Ti Ti Ti Ge Ge Ti Ti Ge Ge Ti Ti Ge Ge Ti Ti Ti Ti Ge Ge Ge Ge Ti Ti Ti Ti Ge Ge Ti Ti Ge Ge Ti Ti Ge Ge Ti Ti Ti Ti Ge Ge Ge Ge Ti Ti Ti Ti Ge Ge Ti Ti", "substrate_atoms": 96, "positions_from_the_learned_potential_A": [[-1.73, 6.06, 7.27], [-3.89, 11.71, 7.84], [-2.64, 9.84, 7.83], [-0.49, 9.35, 8.49], [-2.63, 7.71, 8.66], [-6.1, 5.31, 9.41], [-0.4, 7.2, 9.16], [-3.97, 10.84, 9.92], [-1.78, 9.26, 10.28], [-3.91, 8.62, 10.88], [-2.6, 6.78, 10.85], [-0.47, 6.19, 11.52], [-2.65, 10.83, 11.77], [-1.72, 8.39, 12.41], [-4.79, 4.06, 12.4], [-3.97, 7.74, 12.98], [-1.78, 6.19, 13.36], [-3.9, 11.72, 13.94], [-2.59, 9.86, 13.96], [-0.47, 9.28, 14.61], [-2.66, 7.72, 14.83], [-6.09, 5.28, 15.5], [-0.43, 7.15, 15.49], [-3.99, 10.83, 16.09], [-1.79, 9.23, 16.47], [-3.89, 8.56, 16.99], [-2.62, 6.71, 17.19], [-0.49, 6.17, 17.64], [-2.72, 10.74, 17.93], [-1.7, 8.31, 18.67], [-4.86, 4.04, 18.45], [-3.93, 8.09, 19.22], [-6.1, 6.06, 7.27], [0.48, 5.53, 7.84], [1.74, 3.65, 7.83], [-4.86, 9.35, 8.49], [-7.01, 7.71, 8.66], [2.65, 5.31, 9.41], [-4.78, 7.2, 9.16], [0.41, 4.65, 9.92], [-6.16, 9.26, 10.28], [0.47, 2.43, 10.88], [-6.97, 6.78, 10.85], [-4.84, 6.19, 11.52], [1.73, 4.64, 11.77], [-6.1, 8.39, 12.41], [-4.79, 10.25, 12.4], [0.41, 1.55, 12.98], [-6.15, 6.19, 13.36], [0.46, 5.54, 13.93], [1.78, 3.67, 13.93], [-4.81, 9.28, 14.56], [-7.01, 7.73, 14.82], [2.65, 5.32, 15.45], [-4.79, 7.14, 15.51], [0.42, 4.69, 16.03], [-6.13, 9.37, 16.36], [0.48, 2.49, 16.89], [-6.97, 6.7, 17.05], [-4.84, 6.2, 17.8], [1.76, 4.63, 17.87], [-6.05, 8.43, 18.32], [-4.87, 10.55, 19.05], [0.52, 1.6, 18.88], [2.65, 6.06, 7.27], [-3.89, 5.53, 7.84], [-2.64, 3.65, 7.83], [-0.49, 3.16, 8.49], [1.75, 7.71, 8.66], [-1.72, 5.31, 9.41], [-0.4, 1.01, 9.16], [-3.97, 4.65, 9.92], [-1.78, 3.07, 10.28], [0.47, 8.62, 10.88], [1.78, 6.78, 10.85], [3.91, 6.19, 11.52], [-2.65, 4.64, 11.77], [-1.72, 2.2, 12.41], [-0.41, 4.06, 12.4], [0.41, 7.74, 12.98], [2.6, 6.19, 13.36], [-3.92, 5.53, 13.95], [-2.61, 3.67, 13.95], [-0.47, 3.1, 14.57], [1.71, 7.73, 14.84], [-1.76, 5.29, 15.49], [-0.41, 0.97, 15.46], [-3.97, 4.65, 16.09], [-1.81, 3.09, 16.4], [0.44, 8.59, 17.03], [1.77, 6.75, 17.14], [3.9, 6.21, 17.63], [-2.7, 4.56, 17.95], [-1.72, 2.24, 18.55], [-0.38, 4.12, 18.39], [0.38, 7.45, 19.24], [0.29, 6.31, 35.93], [-1.9, 7.85, 35.93], [0.18, 3.83, 35.29], [0.4, 8.79, 35.29], [-5.73, 4.76, 35.29], [-2.45, 4.76, 35.29], [-1.32, 6.34, 33.63], [1.9, 6.27, 33.63], [-1.9, 3.21, 33.16], [-4.09, 4.76, 33.15], [0.09, 8.33, 32.73], [0.49, 4.28, 32.73], [-1.65, 1.23, 31.39], [-2.14, 5.19, 31.39], [0.29, 6.31, 31.04], [-1.9, 7.85, 31.04], [-4.71, 6.24, 30.23], [-3.46, 3.28, 30.22], [-0.37, 7.7, 28.98], [0.96, 4.92, 28.98], [-1.86, 5.58, 28.92], [2.44, 7.03, 28.92], [-4.09, 4.76, 27.83], [-1.9, 3.21, 27.81], [0.26, 8.58, 26.73], [-4.05, 7.13, 26.73], [-1.23, 6.46, 26.67], [1.82, 6.15, 26.67], [-1.29, 1.75, 25.43], [-2.51, 4.68, 25.41], [-1.89, 7.84, 24.59], [0.29, 6.31, 24.57], [0.05, 3.66, 24.29], [-3.89, 2.79, 24.23], [-1.65, 5.92, 22.77], [2.24, 6.8, 22.85], [-4.06, 4.76, 22.42], [-1.92, 3.25, 22.6], [-0.21, 7.91, 21.79], [-3.54, 7.8, 21.89], [-0.41, 3.12, 20.59], [-3.1, 3.5, 20.23], [2.76, 6.65, 20.26], [-1.76, 5.86, 20.12], [-4.08, 9.4, 35.93], [2.48, 4.76, 35.93], [-4.2, 6.92, 35.29], [-3.97, 11.88, 35.29], [-1.35, 1.67, 35.29], [-6.82, 7.86, 35.29], [-5.7, 9.43, 33.63], [-2.47, 9.36, 33.63], [-6.27, 6.3, 33.16], [0.29, 1.66, 33.15], [-4.29, 11.43, 32.73], [-3.88, 7.37, 32.73], [-6.03, 4.33, 31.39], [-6.52, 8.28, 31.39], [-4.09, 9.4, 31.04], [2.48, 4.76, 31.04], [-0.34, 3.14, 30.23], [-7.84, 6.38, 30.22], [-4.75, 10.79, 28.98], [-3.42, 8.01, 28.98], [-6.24, 8.68, 28.92], [-1.93, 10.13, 28.92], [0.29, 1.67, 27.83], [-6.27, 6.31, 27.81], [-4.12, 11.67, 26.73], [0.33, 4.04, 26.73], [-5.61, 9.55, 26.67], [-2.56, 9.24, 26.67], [-5.66, 4.83, 25.41], [-6.89, 7.75, 25.46], [2.48, 4.79, 24.61], [-4.07, 9.38, 24.61], [-4.28, 6.7, 24.26], [-8.2, 5.84, 24.28], [-6.08, 8.9, 23.02], [-2.11, 9.81, 22.86], [0.28, 1.65, 22.64], [-6.22, 6.29, 22.59], [-4.72, 10.89, 22.01], [0.84, 4.81, 22.06], [-4.85, 6.09, 20.3], [-7.76, 6.33, 20.65], [-2.29, 10.18, 20.34], [-6.31, 8.74, 20.52]], "relaxed_positions_A": [[-1.73, 6.06, 7.27], [-3.89, 11.71, 7.84], [-2.64, 9.84, 7.83], [-0.49, 9.35, 8.49], [-2.63, 7.71, 8.66], [-6.1, 5.31, 9.41], [-0.4, 7.2, 9.16], [-3.97, 10.84, 9.92], [-1.78, 9.26, 10.28], [-3.91, 8.62, 10.88], [-2.6, 6.78, 10.85], [-0.47, 6.19, 11.52], [-2.65, 10.83, 11.77], [-1.72, 8.39, 12.41], [-4.79, 4.06, 12.4], [-3.97, 7.74, 12.98], [-1.78, 6.19, 13.36], [-3.91, 11.72, 13.95], [-2.6, 9.85, 13.97], [-0.46, 9.28, 14.61], [-2.66, 7.72, 14.85], [-6.09, 5.27, 15.53], [-0.43, 7.15, 15.5], [-3.99, 10.82, 16.09], [-1.8, 9.22, 16.49], [-3.91, 8.57, 17.01], [-2.63, 6.72, 17.22], [-0.48, 6.19, 17.67], [-2.74, 10.74, 17.95], [-1.71, 8.29, 18.77], [-4.89, 4.05, 18.48], [-3.95, 8.12, 19.23], [-6.1, 6.06, 7.27], [0.48, 5.53, 7.84], [1.74, 3.65, 7.83], [-4.86, 9.35, 8.49], [-7.01, 7.71, 8.66], [2.65, 5.31, 9.41], [-4.78, 7.2, 9.16], [0.41, 4.65, 9.92], [-6.16, 9.26, 10.28], [0.47, 2.43, 10.88], [-6.97, 6.78, 10.85], [-4.84, 6.19, 11.52], [1.73, 4.64, 11.77], [-6.1, 8.39, 12.41], [-4.79, 10.25, 12.4], [0.41, 1.55, 12.98], [-6.15, 6.19, 13.36], [0.45, 5.55, 13.94], [1.77, 3.68, 13.94], [-4.82, 9.28, 14.56], [-7.02, 7.73, 14.83], [2.64, 5.32, 15.47], [-4.8, 7.15, 15.52], [0.42, 4.7, 16.05], [-6.14, 9.37, 16.38], [0.47, 2.51, 16.91], [-6.99, 6.7, 17.05], [-4.86, 6.22, 17.84], [1.74, 4.63, 17.93], [-6.07, 8.42, 18.35], [-4.87, 10.55, 19.04], [0.5, 1.61, 18.9], [2.65, 6.06, 7.27], [-3.89, 5.53, 7.84], [-2.64, 3.65, 7.83], [-0.49, 3.16, 8.49], [1.75, 7.71, 8.66], [-1.72, 5.31, 9.41], [-0.4, 1.01, 9.16], [-3.97, 4.65, 9.92], [-1.78, 3.07, 10.28], [0.47, 8.62, 10.88], [1.78, 6.78, 10.85], [3.91, 6.19, 11.52], [-2.65, 4.64, 11.77], [-1.72, 2.2, 12.41], [-0.41, 4.06, 12.4], [0.41, 7.74, 12.98], [2.6, 6.19, 13.36], [-3.92, 5.54, 13.97], [-2.61, 3.67, 13.96], [-0.47, 3.1, 14.58], [1.71, 7.73, 14.86], [-1.77, 5.29, 15.53], [-0.41, 0.97, 15.47], [-3.97, 4.64, 16.1], [-1.82, 3.09, 16.45], [0.41, 8.6, 17.08], [1.78, 6.75, 17.14], [3.91, 6.2, 17.64], [-2.73, 4.57, 18.01], [-1.76, 2.23, 18.6], [-0.41, 4.14, 18.43], [0.4, 7.45, 19.28], [0.33, 6.31, 36.0], [-1.87, 7.86, 36.0], [0.21, 3.84, 35.36], [0.43, 8.79, 35.36], [-5.7, 4.77, 35.36], [-2.42, 4.77, 35.36], [-1.29, 6.35, 33.7], [1.94, 6.27, 33.7], [-1.87, 3.22, 33.23], [-4.06, 4.76, 33.22], [0.12, 8.34, 32.8], [0.52, 4.28, 32.8], [-1.62, 1.24, 31.46], [-2.11, 5.19, 31.46], [0.32, 6.31, 31.11], [-1.87, 7.86, 31.11], [-4.68, 6.24, 30.3], [-3.43, 3.29, 30.29], [-0.34, 7.7, 29.05], [0.99, 4.92, 29.05], [-1.83, 5.59, 28.99], [2.47, 7.04, 28.99], [-4.06, 4.77, 27.9], [-1.87, 3.22, 27.88], [0.29, 8.58, 26.8], [-4.02, 7.14, 26.8], [-1.2, 6.47, 26.74], [1.85, 6.15, 26.74], [-1.25, 1.74, 25.49], [-2.46, 4.69, 25.44], [-1.87, 7.84, 24.65], [0.32, 6.32, 24.64], [0.08, 3.67, 24.35], [-3.88, 2.81, 24.29], [-1.63, 5.91, 22.83], [2.26, 6.81, 22.89], [-4.03, 4.77, 22.45], [-1.89, 3.26, 22.65], [-0.19, 7.91, 21.86], [-3.5, 7.82, 21.89], [-0.41, 3.1, 20.63], [-3.13, 3.48, 20.3], [2.76, 6.55, 20.28], [-1.76, 5.86, 20.13], [-4.05, 9.41, 36.0], [2.51, 4.76, 36.0], [-4.17, 6.93, 35.36], [-3.94, 11.89, 35.36], [-1.32, 1.67, 35.36], [-6.79, 7.87, 35.36], [-5.67, 9.44, 33.7], [-2.44, 9.37, 33.7], [-6.24, 6.31, 33.23], [0.32, 1.67, 33.22], [-4.26, 11.43, 32.8], [-3.85, 7.38, 32.8], [-6.0, 4.34, 31.46], [-6.49, 8.29, 31.46], [-4.05, 9.41, 31.11], [2.51, 4.76, 31.11], [-0.31, 3.15, 30.3], [-7.81, 6.39, 30.29], [-4.72, 10.8, 29.05], [-3.39, 8.02, 29.05], [-6.21, 8.68, 28.99], [-1.9, 10.13, 28.99], [0.32, 1.67, 27.9], [-6.24, 6.32, 27.88], [-4.09, 11.68, 26.8], [0.36, 4.04, 26.8], [-5.58, 9.56, 26.74], [-2.53, 9.25, 26.74], [-5.65, 4.84, 25.46], [-6.85, 7.77, 25.51], [2.52, 4.79, 24.67], [-4.04, 9.39, 24.67], [-4.26, 6.73, 24.29], [-8.15, 5.83, 24.34], [-6.05, 8.91, 23.06], [-2.06, 9.83, 22.93], [0.3, 1.65, 22.71], [-6.2, 6.3, 22.59], [-4.68, 10.9, 22.06], [0.87, 4.78, 22.11], [-4.81, 6.09, 20.32], [-7.74, 6.37, 20.67], [-2.26, 10.17, 20.38], [-6.3, 8.8, 20.55]], "largest_force_eV_per_A": 0.057}, "run_times": ["structure search with the learned potential PET-MAD and D3 (184 atoms): 421 s on 16 vCPUs (AMD EPYC).", "r²SCAN+rVV10 relaxation of a slab in our DFT code, 5 runs (88 to 184 atoms): 105 to 572 s each on 16 vCPUs (AMD EPYC, Intel Xeon).", "r²SCAN+rVV10 single point of a slab in our DFT code, 2 runs (184 atoms): 220 to 230 s each on 60 vCPUs (Intel Xeon).", "r²SCAN+rVV10 single point of a slab in our DFT code, 3 runs (88 to 96 atoms): 98 to 126 s each on 16 vCPUs (AMD EPYC, Intel Xeon)."]}